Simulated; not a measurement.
{"formula": "Ca2NiP2", "space_group": "C2/m", "property": "band gap", "method": {"name": "HSE06, without phonons or spin–orbit coupling", "program": "dft", "known_error": "In our tests HSE06 closed several narrow gaps, of up to 0.3 eV, and an optical one of 0.75 eV. A zero can also be false where the real crystal has a lower symmetry."}, "values": {"band_gap_eV": 0.0}, "structure": {"cell": {"a": 10.651, "b": 3.821, "c": 10.192, "beta": 109.2}, "sites": [["Ca", "4i", 0.0887, 0, 0.4019], ["Ca", "4i", 0.3033, 0, 0.8598], ["Ni", "4i", 0.4276, 0, 0.1778], ["P", "4i", 0.0395, 0, 0.9092], ["P", "4i", 0.3469, 0, 0.3509]], "relaxed_in": "r²SCAN", "starting_structure": "a calculated one from the Alexandria database"}, "ground_state": {"method": "r²SCAN", "program": "dft", "energy_above_hull_meV_per_atom": 47, "band_gap_eV": 0.0, "magnetic_order": "none"}, "run_times": {"this_property": ["HSE06 single point with band energies (10 atoms, 108 k-points, bands at 9 k-points): 29 s on 16 vCPUs (AMD EPYC)."]}}